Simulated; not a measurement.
{"formula": "MgC2", "space_group": "P4_2/mnm", "property": "point defect", "of": {"defect": "Mg vacancy"}, "method": {"name": "r²SCAN supercell at one k-point, searched from several starting structures in PBEsol, corrected for its size, and set against HSE06's band edges", "program": "VASP 6.6.1, with our DFT code for the band edges and the permittivity, and pydefect 0.10.1 for the correction"}, "notes": ["Charges from +4 to −2 were calculated, in a supercell of 60 atoms whose images lie 9.9 Å apart. There, at one mean-value k-point, away from Γ, VASP relaxed 21 defect structures with PBEsol, and then, with r²SCAN, the best at each charge that the defect held. A relaxation stops, often at its first step in the second functional, once it is predicted to gain under 4 meV more in the first or 8 meV in the second, and that gain is counted. One that runs out of steps may have up to 50 meV left. The size correction (after Kumagai and Oba) uses a static permittivity taken as 17 to over 200 by axis. In our DFT code's perturbation theory with r²SCAN a polar vibration is imaginary, at 110i cm⁻¹, so the crystal has no static permittivity of its own, and that vibration is taken as real and very soft.", "Only the nearest neighbours are listed, so longer bonds may be left out.", "The remaining notes are on the crystal's structure and ground state.", "The gap in r²SCAN is typically 20 to 30% too narrow, by our tests."], "caution": "Some of these results are doubtful; see the notes after them.", "values": {"stable_charges": null, "transition_levels": null, "formation_energy_with_fermi_level_at_valence_band_top_eV": null, "formation_energy_with_fermi_level_in_mid_gap_eV": null}, "structure": {"cell": {"a": 3.936, "c": 4.935}, "sites": [["Mg", "2a", 0, 0, 0], ["C", "4f", 0.3882, 0.3882, 0]], "relaxed_in": "r²SCAN", "starting_structure": "a calculated one from the Materials Project"}, "ground_state": {"method": "r²SCAN", "program": "our DFT code", "energy_above_hull_meV_per_atom": 310, "magnetic_order": "none"}, "notes_on_the_results": {"notes": ["By its imaginary polar vibration the perfect crystal would distort at 0 K, and these numbers are for the undistorted form.", "The band edges are HSE06's, by our DFT code, 3.8 eV apart. Aligned by the mean electrostatic potential, HSE06's valence-band top lies 0.64 eV below r²SCAN's, and its conduction-band bottom 0.21 eV above r²SCAN's, whose gap is 2.92 eV with the supercell's settings. Unless it is said below, a deep level stays put while those edges move, so its depth changes by that edge's shift.", "The defect's levels aren't settled, since the perfect crystal itself gains by the distortion that the defect sets off.", "What follows is what came out all the same, and none of it is settled. Started from the distortion around one of the defect's states, the perfect supercell falls by 0.22 eV in PBEsol, and each state's energy may hold a gain of that kind. As the Fermi level rises through the gap, the defect's charge goes from +4 to +3, then +2, then 0, then −1, then −2. (+4/+3) lies 1.98 eV above the valence-band top and 1.79 eV below the conduction-band bottom. (+3/+2) lies 2.19 eV above the valence-band top and 1.58 eV below the conduction-band bottom. (+2/0) lies 2.92 eV above the valence-band top and 0.85 eV below the conduction-band bottom. It takes more than one electron at once (negative U), and there the charge +1 lies 0.46 eV higher. (0/−1) lies 3.41 eV above the valence-band top and 0.36 eV below the conduction-band bottom. (−1/−2) lies 3.61 eV above the valence-band top and 0.16 eV below the conduction-band bottom.", "At a charge of 0, one C atom nearby moves 1.0 Å towards the site, and then has 2 C at 1.38 to 1.43 Å, while 5 other C atoms move 0.7 to 1.0 Å, and 4 atoms have between them formed 2 C–C bonds of 1.42 Å. At a charge of −1, with one unpaired electron and 78% of the atoms' spin on four C, one C atom nearby moves 1.1 Å, and then has 2 C at 1.29 to 1.38 Å, while 5 other C atoms move 0.7 to 0.9 Å, and 4 atoms have between them formed 2 C–C bonds of 1.39 Å. At a charge of +2, one C atom nearby moves 1.7 Å, and then has 2 C at 1.39 Å, while 3 other C atoms move 0.9 to 1.1 Å, and 6 atoms have between them formed 3 C–C bonds of 1.38 to 1.43 Å. At a charge of −2, one C atom nearby moves 1.1 Å, and then has 2 C at 1.31 to 1.35 Å, while 5 other C atoms move 0.7 to 1.0 Å, and 4 atoms have between them formed 2 C–C bonds of 1.35 Å. At a charge of +3, with one unpaired electron and 64% of the atoms' spin on two C, one C atom nearby moves 1.8 Å, and then has 2 C at 1.32 to 1.36 Å, while 3 other C atoms move 0.9 to 1.1 Å, and 6 atoms have between them formed 3 C–C bonds of 1.36 to 1.41 Å.", "Formation energy, not settled: 0.49 eV with the Fermi level in mid-gap (−7.05 eV at the valence-band top and 2.45 eV at the conduction-band bottom), under the conditions of growth that favour the defect most, with a chemical potential, counted from the element at 0 K, of 0.00 eV for Mg, in equilibrium with elemental Mg. Where the energy is below zero, the defect would form until it had moved the Fermi level. These energies put the crystal 310 meV per atom above its competing phases of other formulas, so it is taken as level with them, which narrows the chemical potentials' range or fixes them.", "At a charge of +3 the defect can capture a hole from the valence-band top, which frees 1.98 eV. Its luminescence isn't settled, since its levels aren't, so these numbers are only for information. The atoms then move, by 6.2 amu^½ Å in mass-weighted distance, and give 1.21 eV to phonons, so the emission peaks at 0.77 eV. Of that relaxation, 0.19 eV is the correction for the cell's size, mostly for the ions' polarisation beyond it. The motion and its forces are only those within the cell. By the forces that set off that motion, the phonons' mean energy is 63 meV, and so the Huang–Rhys factor is 19. That makes the band 0.65 eV wide at half its height in the cold, and 0.71 eV at 300 K. The two states' parabolas cross 0.12 eV up, which is the classical barrier to capture without light. Any error in HSE06's gap passes into these energies.", "At a charge of +2 at least one starting structure didn't settle, or rearranged the whole cell, and is left out. That near the conduction-band bottom, and at so high a charge, (−1/−2) may not lie in the gap at all, given the error of the correction for the cell's size."], "on_the_method": {"known_error": "This sort of defect wasn't checked systematically, but donors' levels deeper than 0.1 eV were 0.4 eV from measured ones on average, and anion vacancies' 0.6 eV; formation energies were 0.5 eV off for Schottky and Frenkel pairs, nearly all in halides, and a like calculation of neutral oxygen vacancies was 0.8 eV off."}}, "run_times": {"this_property": ["Our DFT code, r²SCAN single point (6 atoms, 108 k-points): 5 s on 4 vCPUs (AMD EPYC).", "Our DFT code, HSE06 single point with band energies (6 atoms, 108 k-points, bands at 4 k-points): 14 s on 16 vCPUs (AMD EPYC).", "Our DFT code, r²SCAN single point with band energies (6 atoms, 256 k-points, bands at 4 k-points): 6 s on 4 vCPUs (AMD EPYC).", "Our DFT code, r²SCAN DFPT Γ-point phonons, permittivity and Born charges with their ground state (6 atoms, 108 k-points, further k-points of its own for the field's response): 18 s on 4 vCPUs (AMD EPYC).", "pydefect, finite-size charge corrections, 28 runs: 2 to 4 s each on 4 vCPUs (AMD EPYC), summing to 76 s.", "Its runs, timed or not, include those on the perfect crystal, and any on an element, but not those behind its hull of competing phases."]}}